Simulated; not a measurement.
{"formula": "TaCr3Ga2C2", "space_group": "P3m1", "property": "magnetocrystalline anisotropy and orbital moments", "method": {"name": "r²SCAN with spin–orbit coupling, in the projected form, by second variation, summed by tetrahedra", "program": "dft", "known_error": "On 20 ferromagnetic metals in our tests, given their measured structures and orders, it had the measured easy direction for 16 and the anisotropy constant within a factor of two for 10, but another order can reverse its sign. r²SCAN has no unique form for spins that can tilt. On 60 random magnets with small cells, in the DFT code but with smearing, older PAW data and coarser k-meshes, the spin–orbit part in its multicollinear form, which we trust less, differed from the projected form's by a median of 21%, and had the other sign for 6. In the projected form, second variation came within 10% of self-consistent runs for 56 of the 58 of those that had both."}, "notes": ["With so heavy an element, second variation can be a third off a self-consistent result.", "The anisotropy is for 0 K, and includes the dipolar energy. We haven't tested the orbital moments against measurements.", "The remaining notes are on the crystal's structure and ground state.", "r²SCAN puts the magnetic metals Cr, Fe and Co too low in energy beside many of their compounds, so one that has been made can seem unstable, most of all where that element is among its competing phases.", "r²SCAN can give a metal moments that are too large, or that the real one lacks, and can choose the wrong order."], "caution": "The crystal's structure or ground state is in some doubt; see the notes after the results.", "structure": {"cell": {"a": 3.008, "c": 12.812}, "sites": [["Ta", "1a", 0, 0, 0], ["Cr", "1a", 0, 0, 0.3374], ["Cr", "1b", "1/3", "2/3", 0.4966], ["Cr", "1b", "1/3", "2/3", 0.8205], ["Ga", "1a", 0, 0, 0.6588], ["Ga", "1b", "1/3", "2/3", 0.1735], ["C", "1c", "2/3", "1/3", 0.4169], ["C", "1c", "2/3", "1/3", 0.8955]], "relaxed_in": "r²SCAN", "starting_structure": "a calculated one from the Open Quantum Materials Database"}, "values": {"anisotropy_constant_MJ_per_m3": -1.13, "anisotropy_energy_meV_per_magnetic_atom": -0.24, "easy_plane_at_right_angles_to": "c", "direction_is_clear_of_the_k_point_error": true, "spin_magnetisation_T": 0.17, "orbital_moments_μB": {"spins along c": {"Ta": -0.006, "Cr1": -0.012, "Cr2": -0.01, "Cr3": 0.013}, "spins along a": {"Ta": -0.026, "Cr1": -0.019, "Cr2": -0.018, "Cr3": 0.027}}}, "ground_state": {"method": "r²SCAN", "program": "dft", "energy_above_hull_meV_per_atom": 49, "magnetic_order": "ferrimagnetic", "kind_of_order_is_decided_in_this_method": false}, "notes_on_the_results": {"notes": ["In the calculated order, spins are opposed in all of the Cr1–Cr2 pairs at 2.68 Å and in none of the Cr1–Cr1 pairs at 3.01 Å. An element's sites are numbered as they come in the structure. The real crystal's pattern can be another.", "Spin–orbit coupling is added to the collinear state by second variation. In r²SCAN the spin moments within atomic spheres are Ta −0.07, Cr1 −2.08, Cr2 1.91, Cr3 1.72, Ga1 −0.09, Ga2 0.04, C2 −0.10 μB.", "The spins lie in the plane at right angles to c. Along c they cost 0.237 meV per magnetic atom more, so K = −1.13 MJ/m³, to within about 0.17 from the k-points and how they are summed.", "In meV per magnetic atom, the energy along a less that along c is made of −0.234 from spin–orbit coupling in second variation with smearing, +0.070 from removing the smearing and −0.072 from the dipolar fields between the atoms (without a sample's shape). Half the change in each element's spin–orbit energy is Ta −0.230, Cr +0.010, Ga −0.010, C +0.000. That splits what two elements cause together equally between them, and would add up to the first part if second order were exact.", "Orbital moments are means over a site's atoms, projected on orthogonalised (Löwdin) atomic orbitals, in second variation, and positive where parallel to the atom's spin.", "The anisotropy field 2|K|/M would be 16.6 T, but no field, magnetic hardness or energy product is given as a value where μ₀M is under 0.2 T.", "The dipolar part is summed over the spin density of the run without spin–orbit coupling. It leaves out each atom's field on itself, taking an atom to be all the points that lie nearest to it. With touching spheres as the atoms, it would be −0.067 meV per magnetic atom, in place of −0.072.", "In its projected form, r²SCAN sees the spin density only along the direction that is being tested, so a tilt of the spins away from that direction has no exchange field.", "The finest k-mesh has 11,664 points. The directions' energies are summed on it by tetrahedra, which have no smearing but converge more slowly with the k-mesh. The density, the spin and orbital moments and the elements' shares have a Gaussian smearing of 0.1 eV. The PAW data and the cutoff, of 528 eV, are the defaults of the DFT code.", "The remaining notes are on the crystal's structure and ground state.", "The magnetic order is undecided, since the lowest states are too close to rank with confidence."]}, "run_times": {"this_property": ["r²SCAN single point (8 atoms, 432 k-points, spin-polarised): 26 s on 4 vCPUs (Intel Xeon).", "NumPy and SciPy, dipolar sum over the spin density: 5 s on 4 vCPUs (Intel Xeon).", "r²SCAN single point with force-theorem magnetic anisotropy, continued from the converged state, 2 runs (8 atoms, 432 k-points, spin-polarised): 3.4 min (3,456-point k-mesh for the non-self-consistent bands) and 7.1 min (11,664-point k-mesh for the non-self-consistent bands) on 4 vCPUs (Intel Xeon).", "Together these used 44 vCPU-minutes."]}}